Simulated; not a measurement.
{"formula": "Y6Bi3As2Te", "space_group": "C2/m", "property": "optical response and colour of a metal", "method": {"name": "r²SCAN+rVV10", "program": "dft", "known_error": "In our tests on 21 metals, its reflectance near 633 nm missed the measured one by 4 percentage points in the median, but by 19 to 28 in copper, TiN and AuAl₂, and in an earlier test by 38 in VN."}, "notes": ["The spectrum is that of independent particles, without local fields or spin–orbit coupling. The free electrons' damping isn't calculated, but taken as 0.1 eV. The transitions between bands are smeared by 0.1 eV, and their lifetimes, which would smooth peaks and dips, are left out.", "A reflectance is a flat surface's at normal incidence, and the colour is that of its mirror reflection in daylight. They and ε are means over polarisations. The film is free-standing and has that mean ε, and the sunlight is AM1.5G. The sphere is far smaller than the wavelength, and a value for a range is a mean over photon energy.", "The lowest plasmon is taken as the first energy at which ε₁ rises through zero with an ε₂ under 2, or under 5 if that zero is sharp. The strongest peak of energy loss can lie far higher."], "values": {"unscreened_plasma_energy_of_free_electrons_eV": 2.94, "least_unscreened_plasma_energy_over_polarisations_eV": 2.73, "polarisation_of_plasmon_and_onset": "in the direction in which the crystal conducts best", "lowest_plasmon_eV": 0.75, "interband_onset_eV": null, "width_of_clear_window_above_plasmon_eV": 0.0, "reflectance_percent": {"450 nm": 39, "550 nm": 35, "633 nm": 38, "650 nm": 38}, "permittivity_at_633_nm": {"ε1": 9.3, "ε2": 11}, "interband_ε2": {"0.5 eV": 1.1, "0.75 eV": 0.79, "1 eV": 3.3, "1.25 eV": 7.1, "1.5 eV": 8.8, "2 eV": 10, "3 eV": 13, "5 eV": 10}, "colour_CIELAB": {"L*": 66, "a*": 4, "b*": -4, "C*": 5}, "sunlight_absorbed_by_an_opaque_piece_percent": 63, "daylight_through_a_10_nm_film_percent": 39, "width_of_hyperbolic_range_eV": 0.0, "absorption_of_a_small_sphere_in_water_um2_per_um3": {"400 to 700 nm": 10, "700 to 1350 nm": 4.1}, "mean_interband_ε2_from_800_to_2500_nm": 4.2}, "structure": {"cell": {"a": 18.825, "b": 4.302, "c": 8.656, "beta": 103.34}, "sites": [["Y", "4i", 0.1714, 0, 0.6024], ["Y", "4i", 0.1725, 0, 0.0721], ["Y", "4i", 0.491, 0, 0.2419], ["Bi", "2a", 0, 0, 0], ["Bi", "4i", 0.3381, 0, 0.6673], ["As", "4i", 0.332, 0, 0.1656], ["Te", "2c", 0, 0, 0.5]], "relaxed_in": "r²SCAN+rVV10", "starting_structure": "a calculated one from the Alexandria database"}, "ground_state": {"method": "r²SCAN+rVV10", "program": "dft", "energy_above_hull_meV_per_atom": 35, "magnetic_order": "none"}, "notes_on_the_results": {"notes": ["The free electrons' plasma energy is 2.94 eV (3.1 along b, 3.0 at 29° from c and 2.7 at 16° from a). The plasmon is given for light polarised in the direction in which the crystal conducts best. With the transitions between bands, the lowest plasmon lies at 0.75 eV, where that polarisation's ε₁ rises through zero and ε₂, with the free electrons' part, is 3.4. With such a loss a zero counts only if its width is under a fifth of its energy, and this one's width is 0.12 eV, which depends on the assumed damping.", "Up to 8 eV, the mean ε₂ of the transitions between bands has local peaks of 10 at 2.0 eV and 13 at 3.1 eV. For light polarised in the direction in which the crystal conducts best, the ε₂ of the transitions between bands is already over 1 at 0.3 eV, the lowest energy that is looked at, so no onset is given. But it falls under 1 higher up. Counting only energies below 5 eV, it stays there longest from 0.31 eV, and that stretch ends at 0.73 eV. It is over 1 at the plasmon, so no clear window, in which it would stay under 1, opens there.", "At 633 nm, depending on the polarisation, the reflectance runs from 36 to 40%, a contrast of 5 points by the unrounded values.", "Between 0.5 and 5 eV, a small sphere of it in water absorbs with its most prominent peak at 0.70 eV, where its cross-section for each volume is 23 μm² per μm³ and ε is −3.5 + 2.8i for the polarisation that absorbs most. By 5 eV that cross-section has risen further, to 46. The sphere's plasmon needs ε₁ near −3.5 and a small ε₂.", "From 4.99 eV to 5.07 eV, ε₁ is negative for one polarisation and positive for another. But to count as hyperbolic it has to be larger in size than ε₂ in both, and no such range is 0.05 eV wide. Within that stretch it comes nearest at 5.04 eV, where ε is −0.18 + 9.7i at 41° from c and 0.23 + 10i at 28° from a."]}, "run_times": {"this_property": ["r²SCAN+rVV10 single point with independent-particle optics (12 atoms, 200 k-points, 100-point k-mesh for the optics, 203 bands, k·p interpolation between the k-points): 78 s on 16 vCPUs (AMD EPYC)."]}}